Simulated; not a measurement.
{"formula": "Sr3LaMn4O10", "space_group": "Pm", "property": "electric field gradients and quadrupole couplings", "method": {"name": "r²SCAN+U (U = 1.7 eV on Mn)", "program": "dft", "known_error": "In our tests on 74 crystals, none a known magnet or with a U, 83 quadrupole couplings lay typically 10% from the measured ones, but small ones can be far off, and in four salts with nearly degenerate d orbitals Fe's Mössbauer splittings were mostly 1.6 to 3 times too large."}, "notes": ["The gradients are for atoms at rest. Vzz is the tensor's principal value of largest size. A coupling is the size of eQVzz/h, for the isotope's tabulated quadrupole moment Q (Stone, IAEA, INDC(NDS)-0833, 2021). A site's number counts its element's sites in the structure's order.", "The gradients are those of the magnetic state, whose order, uneven filling of the orbitals or slight distortion can give a site a gradient or an asymmetry that the structure's symmetry forbids. Where it makes a site's atoms differ, the largest is given. An NQR line leaves out the hyperfine field of that order, which would split it.", "The remaining notes are on the crystal's structure and ground state.", "r²SCAN+U can choose the wrong magnetic order, or give one to a crystal that really has none."], "caution": "Some of these results are doubtful; see the notes after them.", "structure": {"cell": {"a": 5.517, "b": 3.931, "c": 10.678, "beta": 89.93}, "sites": [["Sr", "1a", 0, 0, 0], ["Sr", "1a", 0.0866, 0, 0.51], ["Sr", "1a", 0.4999, 0, 0.7754], ["La", "1a", 0.5981, 0, 0.2765], ["Mn", "1b", 0.0231, 0.5, 0.7608], ["Mn", "1b", 0.068, 0.5, 0.2582], ["Mn", "1b", 0.5211, 0.5, 0.0204], ["Mn", "1b", 0.5632, 0.5, 0.5213], ["O", "1a", 0.0781, 0, 0.2477], ["O", "1a", 0.4992, 0, 0.0446], ["O", "1a", 0.5779, 0, 0.5262], ["O", "1a", 0.9988, 0, 0.7453], ["O", "1b", 0.2468, 0.5, 0.9153], ["O", "1b", 0.2913, 0.5, 0.6386], ["O", "1b", 0.3643, 0.5, 0.352], ["O", "1b", 0.7468, 0.5, 0.8682], ["O", "1b", 0.7822, 0.5, 0.1466], ["O", "1b", 0.8455, 0.5, 0.414]], "relaxed_in": "r²SCAN+U (U = 1.7 eV on Mn)", "starting_structure": "a calculated one from the Materials Project"}, "values": {"sites": {"Sr1": {"Vzz_1e21_V_per_m2": 2.56, "asymmetry": 0.04, "isotope": "87Sr", "quadrupole_coupling_size_MHz": 18.9, "highest_NQR_line_MHz": 3.15}, "Sr2": {"Vzz_1e21_V_per_m2": 4.54, "asymmetry": 0.76, "isotope": "87Sr", "quadrupole_coupling_size_MHz": 33.5, "highest_NQR_line_MHz": 5.31}, "Sr3": {"Vzz_1e21_V_per_m2": 4.35, "asymmetry": 0.07, "isotope": "87Sr", "quadrupole_coupling_size_MHz": 32.1, "highest_NQR_line_MHz": 5.35}, "La": {"Vzz_1e21_V_per_m2": 11.3, "asymmetry": 0.08, "isotope": "139La", "quadrupole_coupling_size_MHz": 56.3, "highest_NQR_line_MHz": 12.1}, "Mn1": {"Vzz_1e21_V_per_m2": 3.43, "asymmetry": 0.28, "Vzz_axis": "towards a neighbouring O", "isotope": "55Mn", "quadrupole_coupling_size_MHz": 27.4, "highest_NQR_line_MHz": 8.1}, "Mn2": {"Vzz_1e21_V_per_m2": 4.03, "asymmetry": 0.45, "Vzz_axis": "towards a neighbouring O", "isotope": "55Mn", "quadrupole_coupling_size_MHz": 32.1, "highest_NQR_line_MHz": 9.3}, "Mn3": {"Vzz_1e21_V_per_m2": 2.94, "asymmetry": 0.52, "Vzz_axis": "towards a neighbouring O", "isotope": "55Mn", "quadrupole_coupling_size_MHz": 23.4, "highest_NQR_line_MHz": 6.71}, "Mn4": {"Vzz_1e21_V_per_m2": 5.71, "asymmetry": 0.4, "Vzz_axis": "towards a neighbouring O", "isotope": "55Mn", "quadrupole_coupling_size_MHz": 45.6, "highest_NQR_line_MHz": 13.3}, "O1": {"Vzz_1e21_V_per_m2": 7.66, "asymmetry": 0.41, "isotope": "17O", "quadrupole_coupling_size_MHz": 4.74, "highest_NQR_line_MHz": 1.38}, "O2": {"Vzz_1e21_V_per_m2": 7.92, "asymmetry": 0.43, "isotope": "17O", "quadrupole_coupling_size_MHz": 4.9, "highest_NQR_line_MHz": 1.42}, "O3": {"Vzz_1e21_V_per_m2": 7.95, "asymmetry": 0.53, "isotope": "17O", "quadrupole_coupling_size_MHz": 4.92, "highest_NQR_line_MHz": 1.41}, "O4": {"Vzz_1e21_V_per_m2": 8.72, "asymmetry": 0.51, "isotope": "17O", "quadrupole_coupling_size_MHz": 5.4, "highest_NQR_line_MHz": 1.55}, "O5": {"Vzz_1e21_V_per_m2": 7.39, "asymmetry": 0.16, "isotope": "17O", "quadrupole_coupling_size_MHz": 4.58, "highest_NQR_line_MHz": 1.37}, "O6": {"Vzz_1e21_V_per_m2": 6.71, "asymmetry": 0.62, "isotope": "17O", "quadrupole_coupling_size_MHz": 4.15, "highest_NQR_line_MHz": 1.17}, "O7": {"Vzz_1e21_V_per_m2": 5.56, "asymmetry": 0.34, "isotope": "17O", "quadrupole_coupling_size_MHz": 3.44, "highest_NQR_line_MHz": 1.01}, "O8": {"Vzz_1e21_V_per_m2": 7.6, "asymmetry": 0.18, "isotope": "17O", "quadrupole_coupling_size_MHz": 4.7, "highest_NQR_line_MHz": 1.4}, "O9": {"Vzz_1e21_V_per_m2": 5.79, "asymmetry": 0.53, "isotope": "17O", "quadrupole_coupling_size_MHz": 3.58, "highest_NQR_line_MHz": 1.02}, "O10": {"Vzz_1e21_V_per_m2": 6.06, "asymmetry": 0.22, "isotope": "17O", "quadrupole_coupling_size_MHz": 3.75, "highest_NQR_line_MHz": 1.11}}}, "ground_state": {"method": "r²SCAN+U", "program": "dft", "energy_above_hull_meV_per_atom": 1, "magnetic_order": "ferrimagnetic", "kind_of_order_is_decided_in_this_method": false}, "notes_on_the_results": {"notes": ["At Mn2, a coarser mesh of k-points changes the gradient by 15%.", "At Mn3, a coarser mesh of k-points changes the gradient by 9%.", "By Löwdin's projections, Mn1's d orbitals hold 5.11 electrons, and dxy + dx²−y² − (dxz + dyz)/2 − dz² is −0.21, with z along the axis of Vzz; Mn2's d orbitals hold 5.13 electrons, and dxy + dx²−y² − (dxz + dyz)/2 − dz² is −0.18, with z along the axis of Vzz; Mn4's d orbitals hold 5.12 electrons, and dxy + dx²−y² − (dxz + dyz)/2 − dz² is −0.17, with z along the axis of Vzz. These counts move charge from anions to cations, so they compare only between sites with like neighbours, and to about 0.03 electron. A positive imbalance makes Vzz more positive, but uneven p orbitals, which aren't counted, often outweigh it.", "At Sr1, Sr2, Sr3, La, O1, O2, O3, O4, O5, O6, O7, O8, O9 and O10, a coarser mesh of k-points may change the gradient by up to a quarter, or by 0.04 × 10²¹ V/m² where it is small.", "The remaining notes are on the crystal's structure and ground state.", "The electrons with a U may settle in several states, and this is the lowest that a search found in this cell.", "The ground state's Fermi level lies about 1.1 eV above a gap of about 0.3 eV, with 1 electron between them for every 18 atoms.", "The crystal comes out as a metal with its U, which suits insulators: a U favours moments, and an order of charges or orbitals that would open a gap can be missed."]}, "run_times": {"this_property": ["r²SCAN+U single point with electric field gradients, 2 runs (18 atoms, spin-polarised): 84 s (360 k-points) and 3.3 min (768 k-points) on 16 vCPUs (AMD EPYC).", "r²SCAN+U single point (18 atoms, 396 k-points, spin-polarised): 2.1 min on 16 vCPUs (AMD EPYC).", "Together these used 1.8 vCPU-hours."]}}